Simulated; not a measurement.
{"formula": "MnZnGa2", "space_group": "P4/mmm", "property": "Bader charges", "method": {"name": "r²SCAN, with Bader's analysis of the density", "program": "our DFT code", "known_error": "In our tests on over 100 crystals, our DFT code's and VASP's mean charges of an element differed by 0.01 e in the median, and by about 0.3 e at most, in perchlorates, where our DFT code's match a calculation with all the electrons."}, "notes": ["A Bader charge is not an oxidation state: in a salt it's usually smaller, and in an alloy it also counts how the atoms share the space.", "Our own script averages the atoms' charges, and gives any maximum of the density on a bond between two like atoms of a non-metal or metalloid to those atoms.", "Electrons between the atoms, as in an electride, count as an atom's unless the density has a maximum there.", "The remaining notes are on the crystal's structure and ground state.", "r²SCAN can give a metal moments that are too large, or that the real one lacks, and can choose the wrong order."], "values": {"mean_charges_e": {"Mn": 0.49, "Zn": -0.05, "Ga": -0.22}, "mean_basin_volumes_Å3": {"Mn": 12.7, "Zn": 14.0, "Ga": 16.1}}, "structure": {"cell": {"a": 3.924, "c": 3.818}, "sites": [["Mn", "1a", 0, 0, 0], ["Zn", "1c", 0.5, 0.5, 0], ["Ga", "2e", 0, 0.5, 0.5]], "relaxed_in": "r²SCAN", "starting_structure": "a calculated one from the Alexandria database"}, "ground_state": {"method": "r²SCAN", "program": "our DFT code", "energy_above_hull_meV_per_atom": 18, "magnetic_order": "antiferromagnetic"}, "run_times": {"this_property": ["Our DFT code, r²SCAN single point with Bader charges (8 atoms, 9×9×9 k-mesh, spin-polarised): 50 s on 4 vCPUs (Intel Xeon)."]}}